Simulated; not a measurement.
{"fragment": "HBr", "formula": "HBr", "face": "β-Mo₂N(001)", "about": "Part of a network of reactions for the thermal atomic layer deposition of Mo2N on itself. The slab was cut from the crystal at rev-vdW-DF2's lattice (a = 4.244, c = 7.987 Å), and is 10.3 Å thick, with its lowest 67% of atoms held and Mo and N outermost. In rev-vdW-DF2 it had the lowest surface energy of 12 endings with the film's own formula, of 8 low-index faces that aren't polar, each in its smallest cell. In rev-vdW-DF2's tests of this slab with Cl, CO and an adatom, a finer k-mesh than the energies' moved an energy of adsorption by up to 0.03 eV (1.3%), a wider cell (where the site was the same) by 0.01 eV (0.4%), and more held layers by 0.01 eV (0.6%), where the percentages are of those energies' mean size. In rev-vdW-DF2 3.5% of the bulk crystal's phonon modes are imaginary, down to 125i cm⁻¹, so it may distort, though this slab didn't. By that functional's static energies this ending would take up more N wherever the film is stable, so a lone fragment here binds to a face that would probably be partly covered. Vibrations are taken on a rigid slab, so by the reduced mass the stretch of a bond to one of its N, other than H's, can be a quarter or more too low. The film is taken to be this form of the crystal, though it may grow in another, or be amorphous.", "method": "Plane-wave PAW DFT. rev-vdW-DF2 made the structures and vibrations, from starts that learned potentials proposed, and r²SCAN+rVV10, optB88-vdW and RPBE are single points on those structures. optB88-vdW is close kin to rev-vdW-DF2, so their agreement shows little, and RPBE has no dispersion, so it binds large fragments too weakly. A star marks what is adsorbed. Each fragment is alone in its cell on a clean face, where a film that grows is crowded and rough. Energies are electronic, with no zero-point energy unless they say so. The slab is Mo72N36, with its lowest 72 atoms held, in a cell of 1.08 nm² by 27.5 Å, with a dipole correction. Its k-mesh is 2×2 shifted for structures and 3×3 shifted for energies, which are extrapolated from a Gaussian smearing of 0.2 eV. Each energy had a search for lower electronic states. rev-vdW-DF2's also tested for a magnet, and the other methods have spin only where it found one. Free molecules and solids were relaxed in rev-vdW-DF2 too, in cells and meshes of their own, and each method has one cutoff for them and the slab. Atoms count as bonded within 1.22 times the sum of their covalent radii plus 0.1 Å, and hollows of different stacking aren't told apart. Wavenumbers are with the slab held still, so by the reduced mass the stretch of a bond to one of its atoms is too low, by up to about half where that atom is much the lighter.", "search": "The learned potential PET-MAD relaxed 32 starts, which were made by docking it at random sites. It then tried 16 changes to the lowest. Another learned potential relaxed 48 more starts. DFT relaxed 4 of the proposed structures.", "known_errors": ["Against 9 binding energies of H, O and small molecules on Ru, Rh and Ir, derived from measurements, the mean absolute error was 0.33 eV (29% of the mean size) in rev-vdW-DF2, 0.49 (43%) in r²SCAN+rVV10, 0.33 (29%) in optB88-vdW and 0.29 (25%) in RPBE. In rev-vdW-DF2, all of them were too strong. RPBE's error is mostly that of NH₃ and two alkanes, which it binds too weakly or not at all. In rev-vdW-DF2, 7 differences between them of over 0.2 eV (0.61 on average) were 25% off, and 100% had the right sign. So rev-vdW-DF2 missed our pass mark (0.2 eV and 25%, with differences under 50% off and 85% right in sign). Trends between faces are barely tested. No measured case had a halogen, a precursor or a large ligand, or was on Mo or a compound.", "A random 75 early fragments were searched again, about three times as hard and from another seed. In rev-vdW-DF2 that found a state over 0.1 eV lower (3% of a mean formation energy) in 6 of them, by at most 0.8 eV. The larger ones among them had had about 50 to 65 starts on PET-MAD, where later ones have 112."], "first_starts_that_became_something_else_on_PET-MAD": {"Br* + H*": 31}, "adsorption_energy_eV": {"reaction": "HBr(g) → HBr*", "rev-vdW-DF2": -0.55, "r²SCAN+rVV10": -0.62, "optB88-vdW": -0.58, "RPBE": -0.05, "range": "0.57 eV, 127% of their mean size (0.07 eV without RPBE)", "signs": "agree"}, "desorption": {"about": "Whole, by detailed balance with an ideal gas, assuming that every collision sticks with no barrier, on 15 sites a nm². It may react sooner. The adsorbate's atoms vibrate harmonically on a rigid slab, with imaginary modes and those under 50 cm⁻¹ raised to that, which understates the entropy of what is loosely bound.", "°C": [200, 300, 400], "rev-vdW-DF2_zero_point_change_on_adsorbing_eV": 0.03, "free_energy_of_adsorption_at_10_Pa_eV": {"rev-vdW-DF2": [0.49, 0.7, 0.91], "r²SCAN+rVV10": [0.43, 0.64, 0.84], "optB88-vdW": [0.46, 0.67, 0.88]}, "log10_rate_constant_per_s": {"rev-vdW-DF2": [9.2, 10.1, 10.7], "r²SCAN+rVV10": [8.5, 9.5, 10.2], "optB88-vdW": [8.9, 9.8, 10.5], "range": [0.7, 0.6, 0.5]}, "unbound_at_this_structure_or_too_weakly_bound_for_a_rate_in": ["RPBE"]}, "in_rev-vdW-DF2": {"bonded": "Br to 1 Mo", "bonds_to_the_slab_Å": {"Br1–Mo(s)": [2.73]}, "own_bonds_Å": {"Br1–H2": 1.47}, "bader_charge_e": -0.05, "bader_charges_e": {"Br1": -0.15, "H2": 0.1}, "work_function_eV": {"clean": 4.15, "with_it": 3.81}, "d_band_centre_of_the_bonded_atoms_when_clean_eV": -0.35, "largest_move_of_a_slab_atom_Å": 0.06, "wavenumbers_cm-1": "23 51 104 196 446 2138", "structure_Å": "Br1 0.00 0.00 2.47; H2 0.91 -0.90 3.20; Mo(s) 0.31 -0.31 -0.23"}, "doubts": ["Some of these results are doubtful; see the notes after them."], "notes_on_the_results": {"doubts": ["In DFT 1 of its 4 starts didn't stay whole, and the lowest of those became Br* + H*, so this minimum may be a high and short-lived one, whose energy is no guide to how strongly the face binds it."]}, "run_times": ["a search for a fragment's poses with the learned potential PET-MAD (110 atoms): 328 s on 16 vCPUs (Intel Xeon).", "relaxations with a learned potential, and not DFT (110 atoms): 7 s on one shared H100.", "rev-vdW-DF2 relaxation of a slab, 5 runs (108 to 110 atoms): 56 to 1,110 s each on 16 vCPUs (AMD EPYC, Intel Xeon).", "rev-vdW-DF2 single point on a slab, with a search for lower electronic states, 3 runs (108 to 110 atoms): 31 to 1,487 s each on 16 vCPUs (AMD EPYC, Intel Xeon).", "r²SCAN+rVV10 single point on a slab, with a search for lower electronic states, 2 runs (108 to 110 atoms): 227 to 643 s each on 16 vCPUs (AMD EPYC, Intel Xeon).", "optB88-vdW single point on a slab, with a search for lower electronic states, 2 runs (108 to 110 atoms): 95 to 262 s each on 16 vCPUs (Intel Xeon).", "RPBE single point on a slab, with a search for lower electronic states, 2 runs (108 to 110 atoms): 122 to 198 s each on 16 vCPUs (Intel Xeon).", "rev-vdW-DF2 force constants of an adsorbate by finite differences in the DFT code (110 atoms): 221 s on 16 vCPUs (AMD EPYC)."]}